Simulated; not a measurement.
{"title": "Infrared bands before and after a step. BH₃(g) + H* → BH₂* + H₂(g), at a surface Ge atom next to Si on H-covered Si(001)-2×1", "sort": "exchange with a surface group", "process": "epitaxy on Si from the vapour, or its doping, pretreatment or contamination", "equation": "BH₃(g) + H* → BH₂* + H₂(g)", "surface": "H-covered Si(001)-2×1: rows of dimers, eight to a cell. Each dangling bond bears H. The site is the two atoms of one dimer (Ge and Si), which each bear H. The step takes place at the first of those two atoms. In the equation, * marks a group on the surface.", "molecules": ["borane"], "series": [{"series": "exchange with a surface group, as the reaction changes (crystal: Si; face: (001)-2×1; cover of the other sites: H; at a surface Ge atom next to Si)", "what_changes": "the reaction", "here": "BH₃(g) + H* → BH₂* + H₂(g)"}, {"series": "exchange with a surface group, as the site's atoms change (reaction: BH₃(g) + H* → BH₂* + H₂(g); crystal: Si; face: (001)-2×1; cover of the other sites: H)", "what_changes": "the site's atoms", "here": "at a surface Ge atom next to Si"}], "method": {"structures": "The slab has 7 atomic layers, and was built at the bulk's r²SCAN+rVV10 lattice constants. Its lowest two layers are held, as is the underside's ending of H. The top's reconstruction and cover were chosen, and weren't tested against others. A learned potential (or in a few steps a rule) proposed the step's product, and r²SCAN+rVV10 in our DFT code relaxed it and the surface before the step. Lower forms may exist. The periodic cell is 15.37 by 15.37 Å at 90°, with about 10 Å of vacuum along z. For this record each method relaxed all but the 64 held atoms again, in that same cell, by our quasi-Newton optimiser on VASP's forces, to 0.015 eV/Å unless a doubt says otherwise.", "dft": "Plane-wave PAW DFT in VASP 6.6.1, with a cutoff of 520 eV, the single k-point (0.25, 0.25), Gaussian smearing of 0.02 eV, a dipole correction, and no spin unless a note says so. A value is r²SCAN+rVV10's unless it names another method.", "vibrations": "Each method's force constants are from central differences of its forces, at ±0.03 Å, or ±0.015 Å for an H on C, N, O, F or another H. Only the atoms whose positions are listed move: the added and the reacting groups, some other groups whose bond to H the step stretches, shortens or turns, and some of the atoms that hold them. The others are held in place, and atoms that a translation of the slab relates share their constants.", "bands": "A band gathers nearby modes with one assignment, and gives their summed intensity and their mean wavenumber, weighted by the intensities of r²SCAN+rVV10's modes. Another method's modes, and those with every moving H replaced by D, are matched by overlap, and left out where that is poor. Modes under 300 cm⁻¹ aren't given, nor the slab's own, nor most that are dark because like groups move out of phase. A band's coupling is the kinetic energy that the held neighbours would have as free masses, as a share of its own. It's stated from 4%, where the band is less sure, and the band is left out from 8%, or from 30% for a ligand's own motion. Some that are given still lie among the slab's own phonons, and would mix with them.", "assignments": "Our code makes the assignments, by each bond's share of the potential energy and the bends' kinetic energies. Shares are rough for bends, and for bonds in a ring or a bridge, so a name with a share under half is unsure too. “On” lists a group's bonded neighbours, and a dash says nothing of a bond's order. Symmetric and antisymmetric compare a bridge's bonds to like atoms, and otherwise the like bonds of the atom that is named first. A force constant is the Cartesian one between the bond's two atoms, along the bond, and not a valence one.", "intensities": "An intensity is the usual double-harmonic one, per mole of cells, for only the named directions of the field. The normal one is from the slope of the whole cell's dipole, so it includes the slab's screening, and is that for a field in the vacuum. That slope is found from the forces in fields of ±0.1 V/Å. The in-plane one sums both directions, from PBEsol's Born charges by perturbation theory, with no dipole correction. These are rough on so few k-points, and what their sum misses zero by is taken off the slab's own heavy atoms. ", "anharmonicity": "“With anharmonicity” is an estimate for stretches of H, which takes each bond as a Morse oscillator whose exponent is from DFT's forces at ±0.06 Å, with one exponent for all of a carbon's H. It's rough for hydrogen-bonded groups."}, "known_errors": ["Against 31 measured bands of groups on semiconductors, r²SCAN+rVV10's wavenumbers (with anharmonicity for stretches of H, and otherwise harmonic) are a median 0.6% off, or 12 cm⁻¹, with 12 too high. 30 are within 6%, and the worst is 7% off. Of 23 differences of 20 cm⁻¹ or more between like bands, 23 have the right sign, and their median error is 30%. That passed our marks, which were a median of 2.5%, nine in ten within 6%, four signs in five, and differences to 50%.", "Intensities weren't checked on surfaces. In 21 measured bands of 8 small gases, r²SCAN+rVV10's are a median 18% off, and lie between 0.7 and 1.6 times the measured ones, which are themselves unsure by 10 to 20%.", "On 10 structures, letting one more shell of atoms move moved the bands above 1200 cm⁻¹ by a median of under 0.1% (at most 0.9%), and moved or split the lower ones by a median 0.7% (at most 7.4%). The former's intensities of over 10 km/mol changed by a median of under 1% (at most 87%).", "On 10 structures, a cutoff of 800 eV with finer grids (or on a metal a finer k-mesh and semicore shells) moved the bands above 1200 cm⁻¹ by a median 0.4% (at most 0.9%), and moved or split the lower ones by a median 0.2% (at most 2.1%). The former's intensities of over 10 km/mol changed by a median 3% (at most 25%).", "Wavenumbers are unscaled, and are for this one structure at rest, with its periodic images moving in phase. Overtones, Fermi resonances, line widths, temperature, other conformers and sites, and coupling to groups that are held are all left out."], "before_the_step": {"moving_atoms": "GeSiH₂", "modes_given": "6 of 12", "bands": [{"assignment": "Si–H stretch of SiH on three Si", "at": "Si15", "modes": 1, "harmonic_per_cm": {"r²SCAN+rVV10": 2157, "rev-vdW-DF2": 2081, "PBEsol": 2095}, "with_anharmonicity_per_cm": 2076, "harmonic_with_D_per_cm": 1552, "bond_Å": {"r²SCAN+rVV10": 1.492, "rev-vdW-DF2": 1.505, "PBEsol": 1.506}, "force_constant_eV_per_Å2": 16.1}, {"assignment": "Ge–H stretch of GeH on three Si", "at": "Ge11", "modes": 1, "harmonic_per_cm": {"r²SCAN+rVV10": 2071, "rev-vdW-DF2": 1983, "PBEsol": 2014}, "with_anharmonicity_per_cm": 1991, "harmonic_with_D_per_cm": 1474, "normal_intensity_km_per_mol": {"r²SCAN+rVV10": 26, "rev-vdW-DF2": 25, "PBEsol": 21}, "in_plane_intensity_km_per_mol": {"PBEsol": 37}, "bond_Å": {"r²SCAN+rVV10": 1.539, "rev-vdW-DF2": 1.553, "PBEsol": 1.546}, "force_constant_eV_per_Å2": 15.1}, {"assignment": "bend of SiH on three Si", "at": "Si15", "modes": 2, "harmonic_per_cm": {"r²SCAN+rVV10": 619, "rev-vdW-DF2": 592, "PBEsol": 583}, "range_per_cm": [612, 622], "harmonic_with_D_per_cm": 459, "normal_intensity_km_per_mol": {"r²SCAN+rVV10": 0.2, "rev-vdW-DF2": 0.2, "PBEsol": 0.1}}, {"assignment": "bend of GeH on three Si", "at": "Ge11", "modes": 2, "harmonic_per_cm": {"r²SCAN+rVV10": 565, "rev-vdW-DF2": 540, "PBEsol": 541}, "harmonic_with_D_per_cm": 403, "normal_intensity_km_per_mol": {"r²SCAN+rVV10": 0.1, "rev-vdW-DF2": 0.1, "PBEsol": 0.1}}], "agreement": "rev-vdW-DF2's wavenumbers lie a mean 4.1% below r²SCAN+rVV10's, and it agrees on the order of 2 of 2 pairs of bands 20 to 200 cm⁻¹ apart. PBEsol's wavenumbers lie a mean 3.9% below r²SCAN+rVV10's, and it agrees on the order of 2 of 2 pairs of bands 20 to 200 cm⁻¹ apart.", "positions_Å": "Ge11 8.40 7.69 13.76; Si15 8.40 11.54 13.73; H157 7.87 11.54 15.12; H159 7.85 7.69 15.20"}, "after_the_step": {"moving_atoms": "BGeSi₂H₃", "modes_given": "10 of 21", "bands": [{"assignment": "antisymmetric B–H stretch of BH₂ on Ge and Si", "at": "B161", "modes": 1, "harmonic_per_cm": {"r²SCAN+rVV10": 2661, "rev-vdW-DF2": 2600, "PBEsol": 2584}, "with_anharmonicity_per_cm": 2559, "harmonic_with_D_per_cm": 1989, "normal_intensity_km_per_mol": {"r²SCAN+rVV10": 6.4, "rev-vdW-DF2": 5.7, "PBEsol": 3.9}, "in_plane_intensity_km_per_mol": {"PBEsol": 53}, "bond_Å": {"r²SCAN+rVV10": 1.19, "rev-vdW-DF2": 1.198, "PBEsol": 1.204}, "force_constant_eV_per_Å2": 22.3}, {"assignment": "symmetric B–H stretch of BH₂ on Ge and Si", "at": "B161", "modes": 1, "harmonic_per_cm": {"r²SCAN+rVV10": 2542, "rev-vdW-DF2": 2485, "PBEsol": 2462}, "with_anharmonicity_per_cm": 2439, "harmonic_with_D_per_cm": 1838, "normal_intensity_km_per_mol": {"r²SCAN+rVV10": 3.7, "rev-vdW-DF2": 3.0, "PBEsol": 2.1}, "in_plane_intensity_km_per_mol": {"PBEsol": 140}, "bond_Å": {"r²SCAN+rVV10": 1.196, "rev-vdW-DF2": 1.203, "PBEsol": 1.21}, "force_constant_eV_per_Å2": 21.7}, {"assignment": "Si–H stretch of SiH on three Si", "at": "Si15", "modes": 1, "harmonic_per_cm": {"r²SCAN+rVV10": 2187, "rev-vdW-DF2": 2110, "PBEsol": 2120}, "with_anharmonicity_per_cm": 2108, "harmonic_with_D_per_cm": 1573, "bond_Å": {"r²SCAN+rVV10": 1.486, "rev-vdW-DF2": 1.499, "PBEsol": 1.501}, "force_constant_eV_per_Å2": 16.6}, {"assignment": "scissor of BH₂ on Ge and Si", "at": "B161", "modes": 1, "harmonic_per_cm": {"r²SCAN+rVV10": 1084, "rev-vdW-DF2": 1051, "PBEsol": 1022}, "harmonic_with_D_per_cm": 827}, {"assignment": "wag of BH₂ on Ge and Si", "at": "B161", "modes": 1, "harmonic_per_cm": {"r²SCAN+rVV10": 807, "rev-vdW-DF2": 778, "PBEsol": 752}, "harmonic_with_D_per_cm": 615}, {"assignment": "bend of SiH on three Si", "at": "Si15", "share_percent": 78, "modes": 1, "harmonic_per_cm": {"r²SCAN+rVV10": 695, "rev-vdW-DF2": 667, "PBEsol": 656}, "harmonic_with_D_per_cm": 499, "normal_intensity_km_per_mol": {"r²SCAN+rVV10": 0.2, "rev-vdW-DF2": 0.2, "PBEsol": 0.4}}, {"assignment": "Ge–B stretch of BH₂ on Ge and Si", "at": "B161", "share_percent": 41, "mixed_with": "twist of BH₂ on Ge and Si (41%)", "modes": 1, "harmonic_per_cm": {"r²SCAN+rVV10": 632, "rev-vdW-DF2": 609, "PBEsol": 615}, "normal_intensity_km_per_mol": {"r²SCAN+rVV10": 0.1, "rev-vdW-DF2": 0.1, "PBEsol": 0.4}, "bond_Å": {"r²SCAN+rVV10": 1.967, "rev-vdW-DF2": 1.979, "PBEsol": 1.968}, "force_constant_eV_per_Å2": 13.4}, {"assignment": "bend of SiH on three Si", "at": "Si15", "share_percent": 71, "mixed_with": "rock of BH₂ on Ge and Si (20%)", "modes": 1, "harmonic_per_cm": {"r²SCAN+rVV10": 609, "rev-vdW-DF2": 586, "PBEsol": 574}, "harmonic_with_D_per_cm": 459, "normal_intensity_km_per_mol": {"r²SCAN+rVV10": 0.1, "rev-vdW-DF2": 0.0, "PBEsol": 0.1}}, {"assignment": "rock of BH₂ on Ge and Si", "at": "B161", "share_percent": 69, "mixed_with": "bend of SiH on three Si (15%)", "modes": 1, "harmonic_per_cm": {"r²SCAN+rVV10": 604, "rev-vdW-DF2": 581}, "harmonic_with_D_per_cm": 474, "normal_intensity_km_per_mol": {"r²SCAN+rVV10": 0.1, "rev-vdW-DF2": 0.2}}, {"assignment": "twist of BH₂ on Ge and Si", "at": "B161", "share_percent": 42, "mixed_with": "Ge–B stretch of BH₂ on Ge and Si (36%)", "modes": 1, "harmonic_per_cm": {"r²SCAN+rVV10": 588, "rev-vdW-DF2": 568}, "normal_intensity_km_per_mol": {"r²SCAN+rVV10": 0.0, "rev-vdW-DF2": 0.0}}], "agreement": "rev-vdW-DF2's wavenumbers lie a mean 3.3% below r²SCAN+rVV10's, and it agrees on the order of 12 of 12 pairs of bands 20 to 200 cm⁻¹ apart. PBEsol's wavenumbers lie a mean 4.5% below r²SCAN+rVV10's, and it agrees on the order of 7 of 7 pairs of bands 20 to 200 cm⁻¹ apart.", "positions_Å": "Ge11 8.49 7.50 13.88; Si15 8.40 11.63 13.73; Si27 7.73 9.66 12.62; H157 7.88 11.79 15.11; B161 7.29 8.80 14.74; H163 6.11 8.64 14.62; H164 7.75 9.54 15.55"}, "difference_spectrum": {"about": "r²SCAN+rVV10's harmonic spectrum of the moving groups alone, after the step less before, for a field along the normal, with Gaussian lines 20 cm⁻¹ wide at half height. These are its largest peaks above 950 cm⁻¹ that come from the bands given, each as the km/mol of one line of the same height. A band that only shifts makes a loss beside a gain, though one of the two can be too low or too weak to be listed. Gases aren't included. Nor are any groups that were held, whose intensities can change by as much or more, as an adsorbate screens or turns them.", "peaks": [{"per_cm": 2661, "gain": 6.4, "mostly": "antisymmetric B–H stretch of BH₂ on Ge and Si"}, {"per_cm": 2542, "gain": 3.7, "mostly": "symmetric B–H stretch of BH₂ on Ge and Si"}, {"per_cm": 2187, "mostly": "Si–H stretch of SiH on three Si"}, {"per_cm": 2157, "mostly": "Si–H stretch of SiH on three Si"}, {"per_cm": 2071, "loss": 26, "mostly": "Ge–H stretch of GeH on three Si"}, {"per_cm": 1084, "mostly": "scissor of BH₂ on Ge and Si"}], "held_groups": "By PBEsol's forces in fields of ±0.1 V/Å, and with each bond as a local mode, the held bonds' stretches' summed normal intensity goes from 186 to 173 km/mol for 14 Si–H."}, "run_times": ["r²SCAN+rVV10 relaxation in VASP, after a rough warm-up in PBEsol, 2 runs (160 to 162 atoms): 1,533 to 1,986 s each on 32 vCPUs (AMD EPYC, Intel Xeon).", "r²SCAN+rVV10 force constants and dipole derivatives by finite differences in VASP, after a rough warm-up in PBEsol, 3 runs (160 to 162 atoms): 10,526 to 14,139 s each on 32 vCPUs (AMD EPYC).", "r²SCAN+rVV10 forces in two fields along the normal in VASP, after a rough warm-up in PBEsol, 2 runs (160 to 162 atoms): 814 to 1,668 s each on 32 vCPUs (AMD EPYC).", "rev-vdW-DF2 relaxation in VASP, after a rough warm-up in PBEsol, 2 runs (160 to 162 atoms): 991 to 2,146 s each on 16 vCPUs (AMD EPYC).", "rev-vdW-DF2 force constants and dipole derivatives by finite differences in VASP, after a rough warm-up in PBEsol, 2 runs (160 to 162 atoms): 9,127 to 16,908 s each on 16 vCPUs (AMD EPYC).", "rev-vdW-DF2 forces in two fields along the normal in VASP, after a rough warm-up in PBEsol, 2 runs (160 to 162 atoms): 1,305 to 1,329 s each on 16 vCPUs (AMD EPYC).", "PBEsol relaxation in VASP, after a rough warm-up in PBEsol, 2 runs (160 to 162 atoms): 460 to 862 s each on 16 vCPUs (AMD EPYC).", "PBEsol force constants and dipole derivatives by finite differences in VASP, after a rough warm-up in PBEsol, 2 runs (160 to 162 atoms): 5,266 to 8,000 s each on 16 vCPUs (AMD EPYC).", "PBEsol Born charges by perturbation theory in VASP, after a rough warm-up in PBEsol, 2 runs (160 to 162 atoms): 3,232 to 5,875 s each on 16 vCPUs (AMD EPYC, Intel Xeon).", "PBEsol forces in two fields along the normal in VASP, after a rough warm-up in PBEsol, 2 runs (160 to 162 atoms): 607 to 633 s each on 16 vCPUs (AMD EPYC)."]}